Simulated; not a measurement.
{"title": "On β-Si₃N₄(0001) with 6.0 F and 6.0 NH per nm², Sn(acac)₂ hands one acac to one Si atom, and leaves with one of the surface's halogen atoms", "sort": "barrier of a ligand exchange", "process": "A model of a step in thermal atomic layer etching. Materials and reagents are varied systematically, so this pair needn't be a known or workable etch.", "equation": "F* + Sn(acac)₂ → acac* + SnF(acac)", "notation": "A star marks what is bound to the surface. Each gas is the one written molecule, though some would condense or form dimers, as those of Al and Ga do strongly. acac is acetylacetonate.", "surface": "β-Si₃N₄(0001) with 6.0 F and 6.0 NH per nm². The reacting atom is one of the top Si atoms, chosen for its bonds to F. It starts with 3 N and 1 F as neighbours, of which 1 F is terminal. Only paths that hand the ligand to that atom were searched.", "series": [{"series": "On fluorides and fluorinated surfaces, Sn(acac)₂ hands one acac to a metal atom, and leaves with one of the surface's halogen atoms", "what_changes": "the surface", "here": "β-Si₃N₄(0001) with 6.0 F and 6.0 NH per nm²"}, {"series": "On β-Si₃N₄(0001) with 6.0 F and 6.0 NH per nm², a reagent hands one acac to one Si atom, and leaves with one of the surface's halogen atoms", "what_changes": "the reagent", "here": "Sn(acac)₂"}], "method": {"slab": "The slab was cut from the bulk crystal, with five atomic planes. Its lowest layers are held at the bulk's places, and their cut bonds are capped with H. Its top was annealed with the learned potential PET-MAD-S 1.6, and r²SCAN+rVV10 then chose among several forms. For this record DFT relaxed all but the 60 held atoms of the slab's 141 (Si₄₅N₆₀H₂₇F₉), in a periodic cell of 13.16 by 13.16 Å at 120° (1.50 nm²) that is 27.5 Å high.", "dft": "Plane-wave PAW DFT, with a cutoff of 570 eV (around which the plane waves fade out), the Γ point alone, Gaussian smearing of 0.02 eV and a dipole correction. Each gas is one molecule in a box, at the same cutoff. Structures were converged on r²SCAN+rVV10's own forces, to 0.03 eV/Å unless a doubt says otherwise, by our optimiser, in which a learned potential only chooses the next point. Each energy is then a single point with a search for lower electronic states, magnetic ones included. The values in HSE06-D3(BJ), rev-vdW-DF2, RPBE and ωB97M-V are such single points on r²SCAN+rVV10's structures, and not those methods' own minima or saddles. RPBE has no dispersion term, so can put a state that dispersion binds, as it does a large adsorbed molecule, far too high.", "search": "Paths were searched with the potential PET-MAD (PET-MAD-S 1.6, learned from r²SCAN without spin), with D3(BJ) added. From 4 choices of reacting atoms it relaxed 222 poses with the bonds half made, tried to climb from 44 of them to saddles, and drove the bonds from 20 other starts, and found 21 paths, repeats included. 6 of the lowest paths were then tried in DFT. The record gives one that runs downhill from the gas if there is one, and otherwise the lowest, preferring those without side reactions. Each saddle has a negative curvature in DFT, and was followed down on both sides. A lower path, or another reaction altogether, may exist. Any barrier between the gas and the path's start wasn't searched for in DFT. Where a path's products lie above its saddle, it was ranked mostly by their energy in the potential. The potential also searched for deeper bound states, from about 30 starts in which the ligand had already passed. By the potential, none was deep enough for its rise to the products to exceed the path's largest.", "zero_point_terms": "They are harmonic, from the vibrations of 13 atoms at and around the reacting bonds, with all the others held. None is given for a value whose free molecule isn't wholly among those atoms.", "warnings": "The optimiser's points go through the program's interface for dynamics, which can warn of a trajectory's energy whenever the search jumps to an unrelated structure. A real change of electronic state at a given structure shows against its single point, and is then listed as a doubt."}, "known_errors": ["This sort missed our check against the temperatures at which chlorosilanes begin to exchange Cl for F on fluoride powders, which tests only an order. Over 14 cases, the path's highest point over the free reagent in r²SCAN+rVV10 put 16 of 22 like pairs (73%) in the measured order, where the mark was 75% and chance gives 50%. No other reagent or sort of surface was tested. Si(CH₃)₄, which doesn't react, lay above SiCl₄ on 5 of the 5 fluorides that have both values, where the mark was 5 of 6. No single step's measured barrier was found.", "A search with twice the effort and another seed led DFT to a highest saddle or a product over 0.1 eV lower in 8 of 28 repeated cases (by up to 1.19 eV), and to another sort of outcome in 3. On bare oxides alone, it found a lower one in 4 of 7. A finer k-mesh changed 14 cases' energies by 0.003 eV on average (0.4% of their mean size), and by at most 0.01.", "Molecules and crystals passed our check of the changes between like cases, against measured or tabulated enthalpies, which include the vibrations that these energies lack. r²SCAN+rVV10's mean errors, with their shares of the enthalpies' mean size, were 0.17 eV (5%) for 19 sublimations of halides, 0.10 eV (9%) for 13 gaseous dimers and adducts, 0.31 eV (33%) for 9 gas reactions that each exchange two to four F for Cl (half of it from InF₃ alone) and 0.33 eV (35%) for 4 reactions that form gaseous acetylacetonates. In the first two groups its values mostly lie above the enthalpies. On r²SCAN+rVV10's structures the four shares were 4, 8, 50 and 52% in HSE06-D3(BJ); 11, 10, 39 and 46% in rev-vdW-DF2; 43, 42, 41 and 53% in RPBE; 4, 5, 35 and 24% in ωB97M-V.", "Energies are electronic ones, extrapolated to no smearing, with no zero-point, thermal or entropy terms and no spin–orbit coupling. They hold for this slab and coverage, and the slab's size wasn't varied for this case."], "doubts": ["Some of these results are doubtful; see the notes after them."], "reacting_bonds": {"site_and_mechanism": "Sn goes to a terminal F of the same Si atom", "bonds_to_form": ["O149–Si85", "Sn142–F133"], "bonds_to_break": ["Sn142–O143", "Sn142–O149"], "bonds_free_to_break_or_stay": ["F133–Si85"]}, "outcome": "One saddle was found on the path.", "values": [{"quantity": "barrier", "definition": "The energy of the saddle less that of the adsorbed complex. The path itself starts 0.04 eV above the latter, and no barrier between those two was calculated.", "eV": {"r²SCAN+rVV10": 2.06, "HSE06-D3(BJ)": 2.1, "rev-vdW-DF2": 2.01, "RPBE": 2.82, "ωB97M-V": 1.91}, "agreement": "The slab's 4 methods with dispersion span 0.19 eV, or 9% of r²SCAN+rVV10's value.", "zero_point_term_to_add_eV": {"r²SCAN+rVV10": -0.03}}, {"quantity": "saddle's energy from the gas", "definition": "The energy of the saddle less that of the reactants apart. It's negative where the saddle lies below the gas's level.", "eV": {"r²SCAN+rVV10": 1.33, "HSE06-D3(BJ)": 1.29, "rev-vdW-DF2": 1.42, "RPBE": 3.26, "ωB97M-V": 1.12}, "agreement": "The slab's 4 methods with dispersion agree on the sign, and span 0.30 eV, or 23% of r²SCAN+rVV10's value. RPBE, without dispersion, has the same sign as r²SCAN+rVV10."}, {"quantity": "reverse barrier", "definition": "The energy of the saddle less that of the path's end.", "eV": {"r²SCAN+rVV10": 1.6, "HSE06-D3(BJ)": 1.69, "rev-vdW-DF2": 1.55, "RPBE": 1.63, "ωB97M-V": 1.59}, "agreement": "The slab's 4 methods with dispersion span 0.14 eV, or 9% of r²SCAN+rVV10's value.", "zero_point_term_to_add_eV": {"r²SCAN+rVV10": -0.02}}, {"quantity": "largest rise", "definition": "Each method's own largest rise from one state to a later one, between the reactants and the products, among the states that it calculated. In r²SCAN+rVV10 it's from the adsorbed complex to the saddle.", "eV": {"r²SCAN+rVV10": 2.06, "HSE06-D3(BJ)": 2.1, "rev-vdW-DF2": 2.01, "RPBE": 3.26, "ωB97M-V": 1.91}, "agreement": "The slab's 4 methods with dispersion span 0.19 eV, or 9% of r²SCAN+rVV10's value.", "zero_point_term_to_add_eV": {"r²SCAN+rVV10": -0.03}}, {"quantity": "adsorption energy", "definition": "The energy of the adsorbed complex less that of the reactants apart. It's negative where the gas binds, before it reacts. Only places near the reacting sites were searched.", "eV": {"r²SCAN+rVV10": -0.73, "HSE06-D3(BJ)": -0.81, "rev-vdW-DF2": -0.6, "RPBE": 0.44, "ωB97M-V": -0.79}, "agreement": "The slab's 4 methods with dispersion agree on the sign, and span 0.21 eV, or 29% of r²SCAN+rVV10's value. RPBE, without dispersion, has the opposite sign to r²SCAN+rVV10."}, {"quantity": "reaction energy", "definition": "The energy of the products apart less that of the reactants apart. It's negative where the step releases energy. The surface after was relaxed from this path's end, and may not be in its lowest form.", "eV": {"r²SCAN+rVV10": 0.82, "HSE06-D3(BJ)": 0.68, "rev-vdW-DF2": 0.79, "RPBE": 1.12, "ωB97M-V": 0.68}, "agreement": "The slab's 4 methods with dispersion agree on the sign, and span 0.14 eV, or 17% of r²SCAN+rVV10's value. RPBE, without dispersion, has the same sign as r²SCAN+rVV10."}, {"quantity": "reaction energy before anything leaves", "definition": "The energy of the path's end less that of the reactants apart.", "eV": {"r²SCAN+rVV10": -0.27, "HSE06-D3(BJ)": -0.4, "rev-vdW-DF2": -0.13, "RPBE": 1.63, "ωB97M-V": -0.47}, "agreement": "The slab's 4 methods with dispersion agree on the sign, and span 0.34 eV, or 126% of r²SCAN+rVV10's value. RPBE, without dispersion, has the opposite sign to r²SCAN+rVV10."}, {"quantity": "desorption energy of what leaves", "definition": "The energy of the products apart less that of the path's end. It includes the surface's relaxation afterwards, and no barrier to it was searched for.", "eV": {"r²SCAN+rVV10": 1.09, "HSE06-D3(BJ)": 1.08, "rev-vdW-DF2": 0.92, "RPBE": -0.51, "ωB97M-V": 1.16}, "agreement": "The slab's 4 methods with dispersion agree on the sign, and span 0.24 eV, or 22% of r²SCAN+rVV10's value. RPBE, without dispersion, has the opposite sign to r²SCAN+rVV10."}, {"quantity": "reaction energy once the surface has settled", "definition": "The same equation's energy, with the surface after in the lowest form that a separate search found for the ligand on that atom. It was relaxed by DFT, at a cutoff of 570 eV throughout, and no path to it was calculated. This record's doubts don't cover that form.", "eV": {"r²SCAN+rVV10": 0.38, "rev-vdW-DF2": 0.35, "RPBE": 0.82, "HSE06-D3(BJ)": 0.26, "ωB97M-V": 0.26}, "agreement": "The slab's 4 methods with dispersion agree on the sign, and span 0.12 eV, or 32% of r²SCAN+rVV10's value. RPBE, without dispersion, has the same sign as r²SCAN+rVV10."}], "rate_constants": {"about": "log₁₀ of rates in s⁻¹ over one saddle at one site, by harmonic transition-state theory. Each takes its method's energies, and r²SCAN+rVV10's quantum vibrations of the atoms that the zero-point terms cover, with those under 50 cm⁻¹ raised to that. The spread is that of the methods with dispersion. It isn't the whole error, since tunnelling, other paths, anharmonic motion and the other atoms' entropy are left out. None is given where a barrier is too low for the theory, or from a molecule that the method binds by under 3kT. They haven't been checked against measurements, and aren't rates of growth or etching.", "tables": [{"of": "From the adsorbed complex over the saddle. The molecule can desorb instead, so this doesn't rank gases by how readily they react.", "rates": [{"celsius": 150, "log10_per_second": {"r²SCAN+rVV10": -11.3, "HSE06-D3(BJ)": -11.9, "rev-vdW-DF2": -10.9, "RPBE": null, "ωB97M-V": -9.6}, "spread_in_decades": 2.3}, {"celsius": 250, "log10_per_second": {"r²SCAN+rVV10": -6.7, "HSE06-D3(BJ)": -7.1, "rev-vdW-DF2": -6.3, "RPBE": null, "ωB97M-V": -5.3}, "spread_in_decades": 1.8}, {"celsius": 350, "log10_per_second": {"r²SCAN+rVV10": -3.5, "HSE06-D3(BJ)": -3.9, "rev-vdW-DF2": -3.2, "RPBE": null, "ωB97M-V": -2.3}, "spread_in_decades": 1.6}]}, {"of": "Backwards from the path's end over the saddle. The molecule can desorb instead, so this doesn't rank gases by how readily they react.", "rates": [{"celsius": 150, "log10_per_second": {"r²SCAN+rVV10": -6.4, "HSE06-D3(BJ)": -7.4, "rev-vdW-DF2": -5.7, "RPBE": null, "ωB97M-V": -6.3}, "spread_in_decades": 1.7}, {"celsius": 250, "log10_per_second": {"r²SCAN+rVV10": -2.8, "HSE06-D3(BJ)": -3.6, "rev-vdW-DF2": -2.2, "RPBE": null, "ωB97M-V": -2.7}, "spread_in_decades": 1.4}, {"celsius": 350, "log10_per_second": {"r²SCAN+rVV10": -0.3, "HSE06-D3(BJ)": -1.0, "rev-vdW-DF2": 0.1, "RPBE": null, "ωB97M-V": -0.2}, "spread_in_decades": 1.1}]}]}, "states": {"about": "All of these are r²SCAN+rVV10's, unless a key names another method. An atom's number is its place in the cell, and a bonded neighbour is any atom within about 1.3 times the sum of the covalent radii, which at a saddle can be a mere contact. Energies count from the surface before the step, with any arriving gas far away. An imaginary wavenumber is from DFT's curvature along a direction that the optimiser's model gave, so its size is a lower limit. Stiff vibrations are the harmonic ones above 1300 cm⁻¹, of the atoms around the reacting bonds alone. A slab's gap and edges are those of the whole thin slab at its k-points, surface states and underside included, so they aren't the material's own. Where a molecule has no bound empty level, its LUMO is a state of its box. The dipole is the whole cell's, and is positive where its positive end is on top.", "in_order": [{"state": "the surface before the step", "is": "a minimum", "lengths_Å": {"F133–Si85": 1.59}, "stiff_vibrations_per_cm": [3558], "bonded_neighbours_Å": {"Si85": "F133 1.59, N99 1.69, N94 1.71, N79 1.72", "F133": "Si85 1.59"}, "bader_charges_e": {"Si85": 3.27, "F133": -0.88}, "gap_eV": {"r²SCAN+rVV10": 4.66, "HSE06-D3(BJ)": 5.05}, "band_edges_from_the_vacuum_eV": {"r²SCAN+rVV10": {"highest_filled": -6.26, "lowest_empty": -1.6}, "HSE06-D3(BJ)": {"highest_filled": -6.92, "lowest_empty": -1.87}}, "dipole_e_Å": -0.94}, {"state": "the arriving gas", "is": "a molecule of SnC₁₀H₁₄O₄", "lengths_Å": {"Sn142–O143": 2.26, "Sn142–O149": 2.15}, "stiff_vibrations_per_cm": [1402, 1562], "bonded_neighbours_Å": {"Sn142": "O149 2.15, O163 2.15, O143 2.26, O157 2.26", "O143": "C144 1.26, Sn142 2.26", "O149": "C147 1.28, Sn142 2.15"}, "bader_charges_e": {"Sn142": 1.45, "O143": -1.24, "O149": -1.25}, "homo_lumo_gap_eV": {"r²SCAN+rVV10": 3.75, "HSE06-D3(BJ)": 4.62}}, {"state": "the adsorbed complex", "is": "a minimum off the path, the lowest that was found with the gas whole, which may lie at another site", "energy_eV": -0.73, "lengths_Å": {"Sn142–O143": 2.25, "Sn142–O149": 2.14, "Sn142–F137": 3.08, "Sn142–H132": 2.95}, "stiff_vibrations_per_cm": [1399, 1562, 3479], "bonded_neighbours_Å": {"H132": "N99 1.02", "F137": "Si89 1.59", "Sn142": "O149 2.14, O163 2.16, O143 2.25, O157 2.27", "O143": "C144 1.26, Sn142 2.25", "O149": "C147 1.28, Sn142 2.14"}, "bader_charges_e": {"H132": 0.42, "F137": -0.89, "Sn142": 1.48, "O143": -1.24, "O149": -1.25, "sum over the atoms from the gas": 0.07}, "gap_eV": {"r²SCAN+rVV10": 3.71, "HSE06-D3(BJ)": 4.55}, "dipole_e_Å": -0.42}, {"state": "the path's start", "is": "a minimum", "energy_eV": -0.68, "lengths_Å": {"O149–Si85": 3.21, "Sn142–F133": 4.05, "Sn142–O143": 2.28, "Sn142–O149": 2.15, "F133–Si85": 1.59}}, {"state": "the saddle", "is": "a saddle", "energy_eV": 1.33, "lengths_Å": {"O149–Si85": 1.74, "Sn142–F133": 2.11, "Sn142–O143": 2.93, "Sn142–O149": 2.52, "F133–Si85": 2.27}, "angles_deg": {"Sn142–O149–Si85": 110, "F133–Si85–O149": 67, "O143–Sn142–F133": 111, "O149–Sn142–F133": 57, "Si85–F133–Sn142": 107}, "imaginary_wavenumber_per_cm": 138, "stiff_vibrations_per_cm": [1338, 1661, 3515], "bonded_neighbours_Å": {"Si85": "N99 1.71, N94 1.74, N79 1.77, O149 1.74, F133 2.27", "F133": "Sn142 2.11, Si85 2.27", "Sn142": "F133 2.11, O163 2.14, O157 2.24, O149 2.52", "O143": "C144 1.23", "O149": "C147 1.35, Si85 1.74, Sn142 2.52"}, "bader_charges_e": {"Si85": 3.23, "F133": -0.81, "Sn142": 1.51, "O143": -1.2, "O149": -1.42}, "gap_eV": {"r²SCAN+rVV10": 3.07, "HSE06-D3(BJ)": 4.08}, "dipole_e_Å": -0.09}, {"state": "the path's end", "is": "a minimum", "energy_eV": -0.27, "lengths_Å": {"O149–Si85": 1.65, "Sn142–F133": 2.0, "Sn142–O143": 2.86, "Sn142–O149": 3.88, "F133–Si85": 4.06}, "stiff_vibrations_per_cm": [1342, 1659, 3550], "bonded_neighbours_Å": {"Si85": "O149 1.65, N99 1.70, N79 1.72, N94 1.72", "F133": "Sn142 2.00", "Sn142": "F133 2.00, O163 2.16, O157 2.17", "O143": "C144 1.23", "O149": "C147 1.35, Si85 1.65"}, "bader_charges_e": {"Si85": 3.25, "F133": -0.77, "Sn142": 1.49, "O143": -1.21, "O149": -1.44}, "gap_eV": {"r²SCAN+rVV10": 3.32, "HSE06-D3(BJ)": 4.37}, "dipole_e_Å": -0.24}, {"state": "the surface after the step", "is": "a minimum", "lengths_Å": {"O149–Si85": 1.66}, "stiff_vibrations_per_cm": [1352, 1690, 3543], "bonded_neighbours_Å": {"Si85": "O149 1.66, N99 1.70, N94 1.72, N79 1.72", "O143": "C144 1.22", "O149": "C147 1.35, Si85 1.66"}, "bader_charges_e": {"Si85": 3.25, "O143": -1.19, "O149": -1.45}, "gap_eV": {"r²SCAN+rVV10": 3.57, "HSE06-D3(BJ)": 4.61}, "band_edges_from_the_vacuum_eV": {"r²SCAN+rVV10": {"highest_filled": -5.7, "lowest_empty": -2.13}, "HSE06-D3(BJ)": {"highest_filled": -6.34, "lowest_empty": -1.72}}, "dipole_e_Å": -0.47}, {"state": "the leaving gas", "is": "a molecule of SnC₅H₇O₂F", "lengths_Å": {"Sn142–F133": 1.96}, "bonded_neighbours_Å": {"F133": "Sn142 1.96", "Sn142": "F133 1.96, O157 2.13, O163 2.13"}, "bader_charges_e": {"F133": -0.76, "Sn142": 1.44}, "homo_lumo_gap_eV": {"r²SCAN+rVV10": 3.84, "HSE06-D3(BJ)": 4.66}}]}, "structures": {"about": "Positions in Å of the reacting groups and the atoms that hold them, with the vacuum along +z. The minima and saddles are r²SCAN+rVV10's. The slab is periodic in its plane, so two bonded atoms may be printed a cell apart.", "the path's start": "N79 2.00 1.40 11.53; Si85 1.56 2.21 12.98; N94 2.20 3.80 13.15; N99 -0.13 2.34 12.95; F133 2.15 1.33 14.17; Sn142 1.81 4.45 16.72; O143 -0.30 4.89 17.45; C144 -1.18 4.05 17.80; C145 -2.33 4.59 18.60; C146 -1.14 2.67 17.49; C147 -0.21 2.09 16.65; C148 -0.25 0.61 16.38; O149 0.73 2.72 16.04; H150 -3.09 3.84 18.81; H151 -2.77 5.43 18.07; H152 -1.94 4.98 19.55; H153 -1.92 2.04 17.90; H154 -0.10 0.41 15.32; H155 -1.17 0.15 16.73; H156 0.60 0.16 16.91; O157 3.45 2.86 16.44; C158 3.54 1.77 17.07; C159 4.41 0.71 16.46; C160 2.90 1.50 18.30; C161 2.15 2.40 19.04; C162 1.64 2.01 20.40; O163 1.83 3.59 18.69; H164 3.99 0.43 15.50; H165 4.50 -0.18 17.09; H166 5.40 1.13 16.27; H167 3.07 0.52 18.74; H168 1.95 1.01 20.69; H169 0.55 2.07 20.39; H170 1.99 2.74 21.14", "the saddle": "N79 1.95 1.38 11.64; Si85 1.51 2.15 13.17; N94 2.24 3.73 13.18; N99 -0.17 2.40 12.92; F133 3.29 1.03 14.02; Sn142 3.59 1.71 15.99; O143 1.69 3.84 16.65; C144 0.48 3.68 16.82; C145 -0.36 4.78 17.42; C146 -0.20 2.43 16.50; C147 0.26 1.50 15.64; C148 -0.24 0.11 15.53; O149 1.34 1.76 14.87; H150 -1.04 4.39 18.18; H151 -0.98 5.21 16.62; H152 0.28 5.56 17.82; H153 -1.10 2.19 17.05; H154 -0.36 -0.18 14.49; H155 -1.17 -0.04 16.07; H156 0.54 -0.53 15.95; O157 4.93 -0.09 15.93; C158 4.97 -1.08 16.72; C159 6.19 -1.94 16.64; C160 3.95 -1.41 17.63; C161 2.75 -0.73 17.77; C162 1.69 -1.25 18.70; O163 2.42 0.36 17.16; H164 6.13 -2.56 15.74; H165 6.29 -2.60 17.50; H166 7.08 -1.31 16.54; H167 4.09 -2.30 18.23; H168 2.02 -2.14 19.24; H169 0.80 -1.49 18.12; H170 1.41 -0.47 19.40", "the path's end": "N79 1.98 1.39 11.56; Si85 1.54 2.21 13.00; N94 2.19 3.80 13.15; N99 -0.15 2.38 12.94; F133 4.48 0.00 14.71; Sn142 4.94 0.30 16.63; O143 3.92 2.86 15.85; C144 2.86 3.21 16.36; C145 2.71 4.60 16.93; C146 1.72 2.31 16.47; C147 1.39 1.39 15.54; C148 0.39 0.32 15.76; O149 2.00 1.35 14.33; H150 2.26 4.56 17.93; H151 2.02 5.16 16.30; H152 3.67 5.10 16.96; H153 1.11 2.37 17.36; H154 -0.26 0.21 14.89; H155 -0.20 0.49 16.65; H156 0.93 -0.62 15.88; O157 6.08 -1.54 16.48; C158 5.71 -2.73 16.76; C159 6.73 -3.79 16.49; C160 4.44 -3.11 17.21; C161 3.31 -2.29 17.27; C162 1.97 -2.91 17.52; O163 3.29 -1.02 17.09; H164 6.78 -3.94 15.41; H165 6.47 -4.74 16.96; H166 7.71 -3.46 16.81; H167 4.28 -4.16 17.40; H168 2.05 -3.92 17.92; H169 1.44 -2.96 16.56; H170 1.38 -2.28 18.18"}, "notes_on_the_results": {"doubts": ["The crystal's own narrow channels run straight through the slab, to its held back. Its lowest empty level lies at its back.", "Another proposed path, which might be lower, came to nothing in DFT. The path has a hump, at which no saddle was found.", "The potential also found a route to the products apart with no saddle, whose top it puts at +1.0 eV, so the gas may be able to leave without crossing this one.", "DFT also converged a saddle 1.60 eV lower, on a proposed path that it didn't follow. That may belong to only a part of the step or lead to a poorer product, or the barrier may be that much lower.", "This path leaves the surface 0.44 eV above its lowest form, so its reaction energy, and any rise to its products, overstate what the exchange has to cost."]}, "run_times": ["search for a molecule's low forms with the learned potential OrbMol-v2, 2 runs (16 to 29 atoms): 108 to 932 s each on 8 vCPUs (AMD EPYC).", "search for the step's paths with the learned potential PET-MAD and D3(BJ) (170 atoms): 10,412 s on 16 vCPUs (AMD EPYC).", "r²SCAN+rVV10 relaxation, with the learned potential PET-MAD choosing the steps, 7 runs (141 to 170 atoms): 45 to 374 s each on 16 vCPUs (AMD EPYC, Intel Xeon).", "r²SCAN+rVV10 single point, with a search for lower electronic states, 10 runs (141 to 170 atoms): 64 to 616 s each on 16 vCPUs (AMD EPYC, Intel Xeon).", "r²SCAN+rVV10 relaxation of a molecule in the DFT code, with the learned potential PET-MAD choosing the steps, 2 runs (29 atoms): 73 to 370 s each on 16 vCPUs (AMD EPYC).", "r²SCAN+rVV10 single point of a molecule in the DFT code, with a search for lower electronic states, 2 runs (29 atoms): 47 s each on 16 vCPUs (AMD EPYC).", "r²SCAN+rVV10 search for saddles and their ends in the DFT code, with the learned potential PET-MAD choosing the steps (170 atoms): 6,799 s on 16 vCPUs (AMD EPYC).", "r²SCAN+rVV10 relaxation of a molecule in the DFT code, with the learned potential PET-MAD choosing the steps, 2 runs (16 atoms): 56 to 91 s each on 8 vCPUs (AMD EPYC, Intel Xeon).", "r²SCAN+rVV10 single point of a molecule in the DFT code, with a search for lower electronic states, 3 runs (16 atoms): 53 to 120 s each on 8 vCPUs (AMD EPYC, Intel Xeon).", "rev-vdW-DF2 single point of a molecule in the DFT code, with a search for lower electronic states, 2 runs (29 atoms): 32 to 41 s each on 16 vCPUs (AMD EPYC).", "RPBE single point of a molecule in the DFT code, with a search for lower electronic states, 2 runs (29 atoms): 17 to 22 s each on 16 vCPUs (AMD EPYC, Intel Xeon).", "HSE06-D3(BJ) single point of a molecule in the DFT code, with a search for lower electronic states, 4 runs (16 to 29 atoms): 10 to 19 s each on one H200.", "ωB97M-V single point of a molecule in the DFT code, with a search for lower electronic states, 2 runs (16 to 29 atoms): 19 to 26 s each on one H100.", "rev-vdW-DF2 single point of a molecule in the DFT code, with a search for lower electronic states, 2 runs (16 atoms): 34 to 44 s each on 8 vCPUs (AMD EPYC).", "RPBE single point of a molecule in the DFT code, with a search for lower electronic states, 2 runs (16 atoms): 20 to 27 s each on 8 vCPUs (AMD EPYC).", "rev-vdW-DF2 single point, with a search for lower electronic states, 2 runs (141 to 154 atoms): 42 to 73 s each on 16 vCPUs (AMD EPYC).", "RPBE single point, with a search for lower electronic states, 2 runs (141 to 154 atoms): 34 to 60 s each on 16 vCPUs (AMD EPYC).", "HSE06-D3(BJ) single point, with a search for lower electronic states, 2 runs (141 to 154 atoms): 16 to 18 s each on one H200.", "ωB97M-V single point, with a search for lower electronic states, 2 runs (141 to 154 atoms): 28 to 32 s each on one H200.", "rev-vdW-DF2 single points on 4 structures in the DFT code, with a search for lower electronic states (170 atoms): 290 s on 16 vCPUs (Intel Xeon).", "RPBE single points on 4 structures in the DFT code, with a search for lower electronic states (170 atoms): 466 s on 16 vCPUs (Intel Xeon).", "HSE06-D3(BJ) single points on 4 structures in the DFT code, with a search for lower electronic states (170 atoms): 1,005 s on 16 vCPUs (AMD EPYC).", "ωB97M-V single points on 4 structures in the DFT code, with a search for lower electronic states (170 atoms): 6,398 s on 16 vCPUs (Intel Xeon).", "r²SCAN+rVV10 force constants by finite differences in the DFT code, 6 runs (29 to 170 atoms): 315 to 2,381 s each on 16 vCPUs (AMD EPYC, Intel Xeon).", "r²SCAN+rVV10 force constants by finite differences in the DFT code (16 atoms): 155 s on 8 vCPUs (AMD EPYC).", "search for bound states with the learned potential PET-MAD and D3(BJ) (170 atoms): 545 s on 16 vCPUs (Intel Xeon).", "search for low forms with the learned potential PET-MAD and D3(BJ) (154 atoms): 1,816 s on 16 vCPUs (AMD EPYC).", "r²SCAN+rVV10 relaxation of a molecule in the DFT code, with the learned potential OrbMol-v2 choosing the steps, 2 runs (16 to 29 atoms): 28 to 823 s each on 16 vCPUs (AMD EPYC).", "ωB97M-V single point of a molecule in the DFT code, with a search for lower electronic states, 2 runs (16 to 29 atoms): 23 to 29 s each on one H200."]}